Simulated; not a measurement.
{"formula": "Sr2CaPd", "space_group": "Cmcm", "property": "electric field gradients and quadrupole couplings", "method": {"name": "r²SCAN", "program": "our DFT code", "known_error": "In our tests on 74 crystals, 83 quadrupole couplings of various elements lay typically 10% from the measured ones, and within 25% four times in five, though small ones can be far off."}, "notes": ["The gradients are for atoms at rest. Vzz is the tensor's principal value of largest size. A coupling is the size of eQVzz/h, for the isotope's tabulated quadrupole moment Q (Stone, IAEA, INDC(NDS)-0833, 2021).", "The gradient at Pd is what is left of large parts that cancel. In our repeats of gradients over 0.3 × 10²¹ V/m² that passed our other checks, our DFT code's and VASP's sizes differed by over a quarter at 3 of 36 sites of Pd and 12 of 55 of Pt."], "caution": "Some of these results are doubtful; see the notes after them.", "structure": {"cell": {"a": 4.171, "b": 13.822, "c": 10.277}, "sites": [["Sr", "8f", 0, 0.1434, 0.07], ["Ca", "4c", 0, 0.4065, 0.25], ["Pd", "4c", 0, 0.7604, 0.25]], "relaxed_in": "r²SCAN", "starting_structure": "a calculated one from the Alexandria database"}, "values": {"sites": {"Sr": {"Vzz_1e21_V_per_m2": 2.24, "asymmetry": 0.1, "isotope": "87Sr", "quadrupole_coupling_size_MHz": 16.5, "highest_NQR_line_MHz": 2.75}, "Ca": {"Vzz_1e21_V_per_m2": 2.13, "asymmetry": 0.17, "Vzz_axis": "along c", "isotope": "43Ca", "quadrupole_coupling_size_MHz": 2.1, "highest_NQR_line_MHz": 0.449}, "Pd": {"Vzz_1e21_V_per_m2": -4.29, "asymmetry": 0.73, "isotope": "105Pd", "quadrupole_coupling_size_MHz": 68.5, "highest_NQR_line_MHz": 19.0}}}, "ground_state": {"method": "r²SCAN", "program": "our DFT code", "energy_above_hull_meV_per_atom": 29, "magnetic_order": "none"}, "notes_on_the_results": {"notes": ["At Sr and Pd, a coarser mesh of k-points may change the gradient by up to a quarter, or by 0.04 × 10²¹ V/m² where it is small.", "The remaining notes are on the crystal's structure and ground state.", "Another structure of this formula, one from Alexandria in space group Pnma, lies 9 meV per atom below the crystal."]}, "run_times": {"this_property": ["Our DFT code, r²SCAN single point with electric field gradients, 2 runs (8 atoms): 16 s (1,280 k-points) and 18 s (600 k-points) on 16 vCPUs."]}}